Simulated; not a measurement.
{"formula": "C6H18Mn2O16", "space_group": "P-1", "property": "orbital make-up of the electronic states", "method": {"name": "r²SCAN+U+rVV10 (U = 1.7 eV on Mn), with Löwdin's projections of the states", "program": "our DFT code", "known_error": "In our tests on eleven compounds of Cr to Ni, VASP's U, which acts on other orbitals than our DFT code's, gave the d states 1 to 9 points more of the valence edge, in one made the lowest empty state another band's, and moved the d states' centre up by up to 0.4 eV and the anion's p down by up to 0.6 in the five where those were compared, while another choice of orbitals often changes a share by 10 to 60% of itself."}, "notes": ["Our DFT code projects the states on free atoms' orbitals, made orthogonal by Löwdin's method, and our own script averages over energy, so counts and shares are approximate.", "A shell's centre is the mean energy of the middle 80% of its filled states, over all its element's atoms, and its marks are the means around their 10% and 90% points. Its count includes its share of the bonds, so a formally empty shell has one too.", "What a shell has below the lowest energy that is counted, as in the 2s bands of N, O and F, is left out, so its count can be short.", "Energies are from the valence-band top, and states are counted down to −12 eV. A shell may have gaps between its marks, so its centre is a mean and needn't be a level. Weight in a distant band can pull a mark far out, and the centre too.", "The U lowers the filled states of the shell that it acts on and raises the empty ones, so these figures depend on its size.", "The shares of the highest filled and the lowest empty state are means over any states that are degenerate with them. Those within 0.3 eV can differ, since a flatter band nearby can outweigh that state.", "The rest of the states lies in shells that aren't named, such as most elements' outer s, or in no orbital, as between the atoms. Most metals' empty p shells aren't projected on, so their neighbours' counts and shares take in part of that weight.", "The remaining notes are on the crystal's structure and ground state.", "In our tests on oxides of divalent Mn or Ni, the gap in r²SCAN with a U was mostly too narrow, by up to 1.8 eV.", "r²SCAN+U+rVV10 can choose the wrong magnetic order, or give one to a crystal that really has none."], "caution": "The crystal's structure or ground state is in some doubt; see the notes after the results.", "structure": {"cell": {"a": 6.147, "b": 7.907, "c": 8.022, "alpha": 108.86, "beta": 96.23, "gamma": 96.41}, "sites": [["Mn", "2i", 0.1946, 0.2394, 0.3018], ["H", "2i", 0.0529, 0.0575, 0.6806], ["H", "2i", 0.0153, 0.4087, 0.6224], ["H", "2i", 0.1575, 0.8725, 0.2562], ["H", "2i", 0.1776, 0.7438, 0.9143], ["H", "2i", 0.2049, 0.9393, 0.9029], ["H", "2i", 0.2214, 0.3166, 0.652], ["H", "2i", 0.3526, 0.7662, 0.6823], ["H", "2i", 0.3828, 0.6544, 0.4882], ["H", "2i", 0.4383, 0.5558, 0.8368], ["C", "2i", 0.2658, 0.5521, 0.1459], ["C", "2i", 0.3386, 0.2558, 0.9462], ["C", "2i", 0.4432, 0.452, 0.055], ["O", "2i", 0.1069, 0.9808, 0.3315], ["O", "2i", 0.1516, 0.3767, 0.5745], ["O", "2i", 0.1597, 0.8091, 0.8291], ["O", "2i", 0.1877, 0.6671, 0.0921], ["O", "2i", 0.207, 0.5103, 0.2773], ["O", "2i", 0.2805, 0.1548, 0.0341], ["O", "2i", 0.3149, 0.2035, 0.7802], ["O", "2i", 0.4618, 0.741, 0.6001]], "relaxed_in": "r²SCAN+U+rVV10 (U = 1.7 eV on Mn)", "starting_structure": "a measured one from the Crystallography Open Database"}, "values": {"filled_shells": {"Mn 3d": {"electrons_per_atom": 5.2, "centre_eV": -1.91, "lower_mark_eV": -4.8, "upper_mark_eV": -0.1}, "H 1s": {"electrons_per_atom": 0.4, "centre_eV": -7.73, "lower_mark_eV": -9.2, "upper_mark_eV": -4.4}, "C 2p": {"electrons_per_atom": 2.0, "centre_eV": -6.37, "lower_mark_eV": -9.3, "upper_mark_eV": -2.6}, "O 2p": {"electrons_per_atom": 4.9, "centre_eV": -4.64, "lower_mark_eV": -8.5, "upper_mark_eV": -1.9}}, "shares_within_0.3_eV_of_the_valence_band_top_percent": {"Mn 3d": 60, "O 2p": 35, "C 2p": 1, "the rest": 4}, "shares_within_0.3_eV_of_the_conduction_band_bottom_percent": {"C 2p": 50, "O 2p": 33, "H 1s": 8, "Mn 3d": 1, "the rest": 7}, "shares_of_the_highest_filled_state_percent": {"Mn 3d": 55, "O 2p": 41, "C 2p": 1, "the rest": 3}, "shares_of_the_lowest_empty_state_percent": {"C 2p": 46, "O 2p": 33, "H 1s": 12, "Mn 3d": 1, "the rest": 9}, "other_spins_edge_below_the_valence_band_top_eV": 1.48, "other_spins_edge_above_the_conduction_band_bottom_eV": 0.0, "top_and_bottom_have_opposite_spins": true}, "ground_state": {"method": "r²SCAN+U+rVV10", "program": "our DFT code", "energy_above_hull_meV_per_atom": 49, "magnetic_order": "ferromagnetic", "kind_of_order_is_decided_in_this_method": false}, "notes_on_the_results": {"notes": ["The remaining notes are on the crystal's structure and ground state.", "The magnetic order is undecided, since the lowest states are too close to rank with confidence.", "The gap depends on the order: in r²SCAN+U+rVV10 and on the same k-points, another state, with opposed spins and no net moment, has a gap that is 0.06 eV wider."]}, "run_times": {"this_property": ["Our DFT code, r²SCAN+U+rVV10 single point with density of states (42 atoms, 4×4×4 k-mesh, 576-point k-mesh for the density of states, spin-polarised): 2.6 min on 16 vCPUs (AMD EPYC)."]}}